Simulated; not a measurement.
{"formula": "VMn2Ru", "space_group": "F-43m", "property": "relaxed structure and formation energy", "method": {"name": "r²SCAN", "program": "dft", "known_error": "On magnetic metals in our tests, it missed measured formation enthalpies by 0.08 eV per atom and volumes by 2% on average. Its competing phases and elements may have used any of our builds. Put on one zero, their energies agreed within 0.13 meV per atom in nine of ten, but about one magnetic run in fifty ended in another state."}, "notes": ["A learned potential took the relaxation's first steps, and DFT finished it. No distortion of lower symmetry was looked for, except any that an order of spins or orbitals brings, so the crystal may be unstable against one.", "The hull is built from a list of measured and predicted phases of these elements, in the same method. Most of those were relaxed by a learned potential and then loosely by DFT, which in a few left the potential's cell as it was.", "In our tests the cohesive energies of 22 transition metals missed by 0.4 eV per atom on average, and a compound carries its elements' errors in proportion.", "The states at the Fermi level are averaged over about 0.1 eV.", "A label such as Mn1 counts that element's sites, in the structure's order.", "The formation energy is relative to bcc V, antiferromagnetic δ-Mn (lower in r²SCAN than its usual form) and hcp Ru.", "Our list of phases has no other structure of this formula, so none was compared.", "r²SCAN can give a metal moments that are too large, or that the real one lacks, and can choose the wrong order.", "r²SCAN's large moments on Mn made several metals' volumes over 5% too large in our tests."], "structure": {"cell": {"a": 6.023}, "sites": [["V", "4a", 0, 0, 0], ["Mn", "4b", 0.5, 0.5, 0.5], ["Mn", "4c", 0.25, 0.25, 0.25], ["Ru", "4d", 0.75, 0.75, 0.75]], "relaxed_in": "r²SCAN", "before_relaxation": {"source": "a calculated one from the Open Quantum Materials Database", "space_group": "F-43m", "cell": {"a": 5.858}, "sites": [["V", "4a", 0, 0, 0], ["Mn", "4b", 0.5, 0.5, 0.5], ["Mn", "4c", 0.25, 0.25, 0.25], ["Ru", "4d", 0.75, 0.75, 0.75]]}}, "values": {"formation_energy_eV_per_atom": -0.169, "energy_above_hull_meV_per_atom": 58, "cohesive_energy_eV_per_atom": 4.53, "band_gap_eV": 0.0, "states_at_fermi_level_per_eV_per_atom": 0.87, "unenhanced_sommerfeld_coefficient_mJ_per_K2_per_mol_of_atoms": 2.05, "density_g_per_cm3": 7.96, "volume_Å3_per_atom": 13.65, "magnetic_order": "ferrimagnetic", "kind_of_order_is_decided_in_this_method": true, "net_moment_μB_per_formula_unit": 2.12, "dimensions_of_bonding": 3, "is_polar": false, "nearest_neighbours_Å": {"Mn–Mn": 2.61, "V–Ru": 2.61}, "neighbours": {"V": "4 Ru at 2.61 Å and 10 Mn (4 at 2.61 and 6 at 3.01 Å)", "Mn1": "4 Mn at 2.61 Å, 4 Ru at 2.61 Å and 6 V at 3.01 Å", "Mn2": "4 Mn at 2.61 Å, 4 V at 2.61 Å and 6 Ru at 3.01 Å", "Ru": "4 V at 2.61 Å and 10 Mn (4 at 2.61 and 6 at 3.01 Å)"}, "lowest_mixture_of_other_formulas": [{"formula": "Mn3Ru", "space_group": "P4/mmm", "share_of_atoms": 0.4, "formation_energy_eV_per_atom": -0.151, "structure_is_from": "our own calculations"}, {"formula": "VMn", "space_group": "Pm-3m", "share_of_atoms": 0.3, "formation_energy_eV_per_atom": -0.224, "structure_is_from": "the Materials Project"}, {"formula": "V2MnRu3", "space_group": "P4/mmm", "share_of_atoms": 0.3, "formation_energy_eV_per_atom": -0.332, "structure_is_from": "OQMD"}], "energy_above_that_mixture_meV_per_atom": 58}, "run_times": {"relaxation_and_ground_state": ["The learned potential PET-OMat, first guess at the structure, which DFT may not use (4 atoms): 9 s on 4 vCPUs (AMD EPYC).", "r²SCAN single point (4 atoms, 6×6×6 k-mesh, spin-polarised): 12 s on 4 vCPUs (Intel Xeon).", "r²SCAN relaxation, 2 runs (4 atoms, 9×9×9 k-mesh, spin-polarised): 18 s (5 steps) and 18 s (6 steps) on 4 vCPUs (Intel Xeon).", "r²SCAN relaxation, 3 runs (spin-polarised): from 12 s (4 atoms, 16×16×16 k-mesh, 4 steps) to 18 s (4 atoms, 16×16×16 k-mesh, 6 steps) on 16 vCPUs, summing to 43 s.", "r²SCAN single point, 12 runs (spin-polarised, light settings): from 7 s (4 atoms, 9×9×9 k-mesh) to 48 s (8 atoms, 512 k-points) on 4 vCPUs (Intel Xeon), summing to 4.8 min.", "r²SCAN single point with band energies (4 atoms, 16×16×16 k-mesh, bands at 145 k-points, spin-polarised): 32 s on 4 vCPUs (Intel Xeon).", "Together these used 36 vCPU-minutes."]}}